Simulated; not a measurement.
{"formula": "MgZnSe2", "space_group": "Pmn2_1", "property": "Seebeck coefficient against doping and temperature", "of": {"carriers": "holes"}, "method": {"name": "Boltzmann equation at a constant relaxation time, on HSE06's bands with spin–orbit coupling, as our own script fitted them to its levels and r²SCAN's", "program": "The DFT code and BoltzTraP2 26.3.1"}, "notes": ["BoltzTraP2 interpolated the bands from 122 k-points that symmetry leaves distinct, and misses further points near the edges by about 1 meV.", "Each mass is that of one parabolic band with as many holes and the same conductivity or Seebeck coefficient.", "The values without an axis are for grains of all orientations side by side.", "While one sign of carrier conducts, the coefficient depends on how the relaxation time changes with energy, and not on its length. The second set of values has scattering in proportion to the density of states, which in doped crystals missed measurements by more, nearly always falling short, and sometimes had the wrong sign.", "The highest power factor is sought among the dopings of 10¹⁷ to 10²¹ per cm³ that give the coefficient the carriers' own sign, and leave the Fermi level within 0.5 eV of the gap.", "Doping only moves the Fermi level in the static crystal's bands, which is crude at 10²¹ per cm³. Phonon drag and polarons are left out, and whether the crystal can be so doped or so heated isn't calculated.", "The remaining notes are on the crystal's structure and ground state.", "The gap in r²SCAN+rVV10 is typically 20 to 30% too narrow, by our tests."], "caution": "Some of these results are doubtful; see the notes after them.", "structure": {"cell": {"a": 4.079, "b": 7.131, "c": 6.657}, "sites": [["Mg", "2a", 0, 0.0864, 0], ["Zn", "2a", 0, 0.4209, 0.499], ["Se", "2a", 0, 0.0958, 0.6168], ["Se", "2a", 0, 0.4262, 0.129]], "relaxed_in": "r²SCAN+rVV10", "starting_structure": "a calculated one from the Alexandria database"}, "values": {"net_doping_per_cm3": [1e+18, 1e+19, 1e+20, 1e+21], "seebeck_coefficient_microvolt_per_K": {"300 K": [527, 332, 159, 45], "600 K": [630, 432, 241, 89], "900 K": [688, 490, 296, 128]}, "seebeck_coefficient_with_scattering_by_density_of_states_microvolt_per_K": {"300 K": [438, 250, 108, 17], "600 K": [559, 363, 180, 43], "900 K": [619, 422, 230, 69]}, "seebeck_coefficient_by_axis_microvolt_per_K": {"a": {"300 K": [511, 319, 155, 47], "600 K": [626, 429, 240, 92], "900 K": [690, 492, 298, 134]}, "b": {"300 K": [550, 353, 167, 41], "600 K": [636, 438, 244, 83], "900 K": [687, 488, 293, 119]}, "c": {"300 K": [528, 333, 158, 46], "600 K": [629, 431, 240, 90], "900 K": [687, 489, 295, 127]}}, "conductivity_over_relaxation_time_1e18_per_ohm_m_s": {"300 K": [0.027, 0.27, 2.6, 22], "600 K": [0.025, 0.25, 2.4, 21], "900 K": [0.023, 0.23, 2.3, 20]}, "conductivity_over_relaxation_time_by_axis_1e18_per_ohm_m_s": {"a": {"300 K": [0.031, 0.3, 2.7, 23], "600 K": [0.027, 0.26, 2.6, 23], "900 K": [0.025, 0.24, 2.4, 22]}, "b": {"300 K": [0.019, 0.19, 2.0, 18], "600 K": [0.019, 0.19, 1.9, 17], "900 K": [0.018, 0.18, 1.8, 16]}, "c": {"300 K": [0.031, 0.31, 3.0, 25], "600 K": [0.028, 0.28, 2.8, 24], "900 K": [0.026, 0.26, 2.6, 23]}}, "fermi_level_below_the_valence_band_top_eV": {"300 K": [-0.09, -0.03, 0.05, 0.24], "600 K": [-0.24, -0.12, 0.01, 0.23], "900 K": [-0.42, -0.24, -0.05, 0.2]}, "conductivity_mass_in_electron_masses": {"300 K": [1.0, 1.1, 1.1, 1.3], "600 K": [1.1, 1.1, 1.2, 1.3], "900 K": [1.2, 1.2, 1.2, 1.4]}, "seebeck_mass_in_electron_masses": {"300 K": [1.3, 1.3, 1.4, 1.5], "600 K": [1.4, 1.4, 1.5, 1.6], "900 K": [1.5, 1.5, 1.5, 1.6]}, "highest_power_factor_over_relaxation_time_1e10_W_per_m_K2_s": {"300 K": 6.7, "600 K": 18, "900 K": 33}, "doping_at_that_power_factor_per_cm3": {"300 K": 2e+20, "600 K": 4e+20, "900 K": 9e+20}, "seebeck_coefficient_at_that_power_factor_microvolt_per_K": {"300 K": 129, "600 K": 138, "900 K": 132}, "gap_of_these_bands_eV": 2.89}, "ground_state": {"method": "r²SCAN+rVV10", "program": "dft", "energy_above_hull_meV_per_atom": 27, "magnetic_order": "none"}, "notes_on_the_results": {"notes": ["The bands are r²SCAN's, corrected by a fit to HSE06's own levels at 40 k-points. Near the edges the fit misses a point that is left out of it by about 2 meV, on average.", "The bands have a gap of 2.89 eV, against a gap of 2.45 eV in r²SCAN with spin–orbit coupling.", "Within 0.3 eV of their top, the valence bands have maxima at Γ (one valley) and at Γ (one valley, 0.03 eV lower)."], "on_the_method": {"known_error": "In our only tests with gaps over 1 eV in r²SCAN, on three oxides and TiCoSb, whose gaps reach 2.2 eV, it fell short of all 14 measured coefficients, typically by a third."}}, "run_times": {"this_property": ["r²SCAN single point, 2 runs (8 atoms): 9 s (54 k-points) and 15 s (192 k-points) on 4 vCPUs (AMD EPYC).", "r²SCAN single point with band energies, 2 runs (8 atoms, 54 k-points): 8 s (bands at 4 k-points) and 14 s (bands at 87 k-points) on 4 vCPUs (AMD EPYC).", "r²SCAN+SOC single point with band energies, 3 runs (8 atoms, 54 k-points): from 15 s (bands at 25 k-points) to 25 s (bands at 48 k-points) on 16 vCPUs (AMD EPYC), summing to 63 s.", "r²SCAN+SOC single point with band energies, 4 runs (8 atoms, 54 k-points): from 23 s (bands at 4 k-points) to 32 s (bands at 10 k-points) on 4 vCPUs (AMD EPYC), summing to 1.9 min.", "Gaussian-process model of a hybrid's correction to the bands, 3 runs: 2 s each on 4 vCPUs (AMD EPYC), summing to 6 s.", "HSE06+SOC single point with band energies, 2 runs (8 atoms, 24 k-points, light settings): 2.3 min (bands at 12 k-points) and 3.6 min (bands at 18 k-points) on 16 vCPUs (AMD EPYC).", "BoltzTraP2, band interpolation and Boltzmann transport (8 atoms, 16 bands, 122 irreducible k-points): 16 s on 4 vCPUs (AMD EPYC).", "BoltzTraP2, band interpolation and search for valleys (8 atoms, 16 bands, 122 irreducible k-points): 11 s on 4 vCPUs (AMD EPYC).", "Together these used 2.1 vCPU-hours."]}}